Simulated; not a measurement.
{"formula": "Bi2CuO4", "space_group": "P4/ncc", "property": "infrared spectrum", "method": {"name": "PBEsol+U (U = 7 eV on Cu), from the harmonic vibrations at Γ and the Born charges", "program": "dft", "known_error": "In our tests of r²SCAN on 200 measured infrared and Raman lines of 41 crystals, half of the frequencies were within 1.6% and nine in ten within 7%, soft ones worst, but no intensity was compared with a measurement; none of those tests was in PBEsol+U."}, "notes": ["By symmetry, the optical modes are 5A1g + 5B1g + 4B2g + 11Eg, seen in Raman spectra alone; 5A2u + 10Eu, seen in infrared spectra alone; and 5A1u + 6A2g + 5B1u + 4B2u, seen in neither.", "The lines are at their harmonic, transverse frequencies. Stability away from Γ wasn't calculated. Only some are described one by one, mostly the strongest. Intensities are areas, averaged over directions and for a mole of the formula as it's written. A relative one has the largest as 100, and is null where symmetry forbids the line. Brackets give the direction of the field that is absorbed. Only the main shares of the kinetic energy are given. A line with no motion named may still stretch bonds.", "The values leave out spin–orbit coupling.", "The remaining notes are on the crystal's structure and ground state.", "r²SCAN can choose the wrong magnetic order, or give one to a crystal that really has none."], "caution": "The crystal's structure or ground state is in some doubt; see the notes after the results.", "structure": {"origin_choice": 2, "cell": {"a": 8.497, "c": 5.849}, "sites": [["Bi", "8f", 0.0815, 0.9185, 0.25], ["Cu", "4c", 0.25, 0.25, 0.0772], ["O", "16g", 0.0488, 0.1439, 0.0895]], "relaxed_in": "r²SCAN", "starting_structure": "a measured one from the Crystallography Open Database"}, "values": {"infrared_active_lines": 15, "strongest_line_cm-1": 447, "its_intensity_km_per_mol": 2014, "total_intensity_km_per_mol": 5639, "highest_polar_longitudinal_frequency_cm-1": 547, "lines": [{"frequency_cm-1": 43, "symmetry": "Eu (⊥ c)", "relative_intensity": 0, "raman_active": false, "kinetic_energy": "Bi 89%"}, {"frequency_cm-1": 106, "symmetry": "A2u (∥ c)", "relative_intensity": 13, "raman_active": false, "kinetic_energy": "Cu 61%, Bi 25%", "motion": "shifts CuO₄ groups"}, {"frequency_cm-1": 198, "symmetry": "Eu (⊥ c)", "relative_intensity": 8, "raman_active": false, "kinetic_energy": "Cu 47%, O 37%, Bi 16%"}, {"frequency_cm-1": 209, "symmetry": "Eu (⊥ c)", "relative_intensity": 38, "raman_active": false, "kinetic_energy": "O 55%, Cu 27%, Bi 18%", "motion": "stretches Bi–O"}, {"frequency_cm-1": 233, "symmetry": "A2u (∥ c)", "relative_intensity": 41, "raman_active": false, "kinetic_energy": "O 76%, Cu 18%", "motion": "bends CuO₄ groups"}, {"frequency_cm-1": 305, "symmetry": "Eu (⊥ c)", "relative_intensity": 20, "raman_active": false, "kinetic_energy": "O 85%"}, {"frequency_cm-1": 378, "symmetry": "A2u (∥ c)", "relative_intensity": 33, "raman_active": false, "kinetic_energy": "O 97%", "motion": "turns CuO₄ groups"}, {"frequency_cm-1": 390, "symmetry": "Eu (⊥ c)", "relative_intensity": 19, "raman_active": false, "kinetic_energy": "O 89%", "motion": "bends CuO₄ groups"}, {"frequency_cm-1": 447, "symmetry": "Eu (⊥ c)", "relative_intensity": 100, "raman_active": false, "kinetic_energy": "O 73%, Cu 26%", "motion": "stretches Cu–O antisymmetrically"}, {"frequency_cm-1": 554, "symmetry": "B2u", "relative_intensity": null, "raman_active": false, "kinetic_energy": "O 95%", "motion": "bends CuO₄ groups"}], "all_absorbing_lines_cm-1": [43, 90, 106, 129, 163, 198, 209, 233, 305, 378, 390, 447, 488, 508, 519], "their_relative_intensities": [1, 1, 13, 0, 3, 8, 38, 41, 20, 33, 19, 100, 0, 2, 0]}, "ground_state": {"method": "r²SCAN", "program": "dft", "energy_above_hull_meV_per_atom": 0, "magnetic_order": "antiferromagnetic"}, "notes_on_the_results": {"notes": ["Perturbation theory here doesn't take r²SCAN with spin, so the crystal was relaxed again in PBEsol+U, with a U of 7 eV on Cu. These results are for that crystal, and the structure that is given is the one from which it began. The new cell is 1.7% smaller, and its gap on the k-mesh is 1.31 eV.", "The Born charges, as means over directions and each element's atoms, are 4.20 for Bi, 1.65 for Cu and −2.51 for O.", "The remaining notes are on the crystal's structure and ground state.", "Without a U, the gap in r²SCAN of a compound with moments on an open d shell can be several times too narrow."]}, "run_times": {"this_property": ["PBEsol+U single point, 2 runs (28 atoms, 24 k-points, spin-polarised): 91 s to 1.9 min each on 4 vCPUs (Intel Xeon).", "PBEsol+U single point (28 atoms, 175 k-points, spin-polarised): 76 s on 16 vCPUs (Intel Xeon).", "PBEsol+U search for the lowest filling of the orbitals (28 atoms, 8 k-points, spin-polarised, light settings): 82 s on 4 vCPUs (Intel Xeon).", "PBEsol+U relaxation (28 atoms, 24 k-points, spin-polarised, 7 steps): 2.4 min on 16 vCPUs (Intel Xeon).", "PBEsol+U single point with band energies, 3 runs (28 atoms, 175 k-points, spin-polarised): from 59 s (bands at 66 k-points) to 1.7 min (bands at 12 k-points) on 16 vCPUs (AMD EPYC), summing to 3.6 min.", "PBEsol+U DFPT Γ-point phonons, permittivity and Born charges with their ground state (28 atoms, 54 k-points, 96-point k-mesh for the field's response in a reduced basis, spin-polarised): 30 min on 16 vCPUs (AMD EPYC).", "Together these used 10 vCPU-hours."]}}